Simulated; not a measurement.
{"formula": "KLaSiSe4", "space_group": "P2_1", "property": "Raman spectrum", "method": {"name": "harmonic modes at Γ, from force constants by displacements in r²SCAN+rVV10, and Born charges and Raman tensors by perturbation theory in r²SCAN, with Placzek's formula for a powder's areas at 532 nm and 300 K, off resonance", "program": "The DFT code, with our own scripts for the modes, their symmetries and their areas", "known_error": "In our tests on 40 insulators, half of 110 measured Raman lines were met within 1.4%, and nine in ten within 7%; the line of largest area was the one that is measured strongest in 8 of 10 crystals (whose spectra we took from memory), and no efficiency was set against a measured one."}, "notes": ["Strongest means of largest area. Widths aren't calculated, and a narrow line may stand taller.", "Only a few kinds of bond are examined in naming a mode's motion, so it may also stretch others.", "Stability away from Γ wasn't calculated.", "The remaining notes are on the crystal's structure and ground state.", "The gap in r²SCAN+rVV10 is typically 20 to 30% too narrow, by our tests."], "caution": "Some of these results are doubtful; see the notes after them.", "values": {"lines_allowed_by_symmetry": 39, "strongest_line_cm-1": 231, "strongest_line_percent_of_area": 36, "strongest_line_efficiency_1e-9_per_cm_per_sr": 790, "total_efficiency_1e-9_per_cm_per_sr": 2200, "lines": [{"frequency_cm-1": 52, "symmetry": "A", "area_percent_of_strongest": 3, "kinetic_energy_and_motion": "Se 74%, La 21%"}, {"frequency_cm-1": 56, "symmetry": "B", "area_percent_of_strongest": 5, "kinetic_energy_and_motion": "Se 89%"}, {"frequency_cm-1": 58, "symmetry": "A", "area_percent_of_strongest": 4, "kinetic_energy_and_motion": "Se 53%, La 27%, K 18%"}, {"frequency_cm-1": 63, "symmetry": "A", "area_percent_of_strongest": 4, "kinetic_energy_and_motion": "Se 72%; turns SiSe₄ groups"}, {"frequency_cm-1": 66, "symmetry": "B", "area_percent_of_strongest": 2, "kinetic_energy_and_motion": "La 39%, K 35%, Se 26%"}, {"frequency_cm-1": 71, "symmetry": "A", "area_percent_of_strongest": 3, "kinetic_energy_and_motion": "Se 60%, La 24%"}, {"frequency_cm-1": 73, "symmetry": "A", "area_percent_of_strongest": 5, "kinetic_energy_and_motion": "K 56%, Se 29%"}, {"frequency_cm-1": 77, "symmetry": "B", "area_percent_of_strongest": "<1", "kinetic_energy_and_motion": "K 78%"}, {"frequency_cm-1": 83, "symmetry": "B", "area_percent_of_strongest": 8, "kinetic_energy_and_motion": "Se 88%"}, {"frequency_cm-1": 84, "symmetry": "A", "area_percent_of_strongest": 13, "kinetic_energy_and_motion": "Se 38%, K 38%, La 22%"}, {"frequency_cm-1": 94, "symmetry": "B", "area_percent_of_strongest": "<1", "kinetic_energy_and_motion": "K 47%, Se 33%, La 19%"}, {"frequency_cm-1": 95, "symmetry": "A", "area_percent_of_strongest": 10, "kinetic_energy_and_motion": "K 57%, Se 36%"}, {"frequency_cm-1": 97, "symmetry": "B", "area_percent_of_strongest": 3, "kinetic_energy_and_motion": "Se 73%, K 17%; turns SiSe₄ groups"}, {"frequency_cm-1": 107, "symmetry": "B", "area_percent_of_strongest": 1, "kinetic_energy_and_motion": "Se 85%; turns SiSe₄ groups"}, {"frequency_cm-1": 108, "symmetry": "A", "area_percent_of_strongest": 1, "kinetic_energy_and_motion": "Se 85%; stretches La–Se"}, {"frequency_cm-1": 114, "symmetry": "A", "area_percent_of_strongest": 8, "kinetic_energy_and_motion": "Se 43%, K 37%, La 16%"}, {"frequency_cm-1": 116, "symmetry": "B", "area_percent_of_strongest": 2, "kinetic_energy_and_motion": "Se 47%, La 41%"}, {"frequency_cm-1": 119, "symmetry": "A", "area_percent_of_strongest": 2, "kinetic_energy_and_motion": "Se 50%, La 30%, K 15%; stretches La–Se"}, {"frequency_cm-1": 124, "symmetry": "B", "area_percent_of_strongest": 1, "kinetic_energy_and_motion": "La 48%, Se 43%; stretches La–Se"}, {"frequency_cm-1": 124, "symmetry": "A", "area_percent_of_strongest": 2, "kinetic_energy_and_motion": "Se 71%, K 18%"}, {"frequency_cm-1": 127, "symmetry": "A", "area_percent_of_strongest": 8, "kinetic_energy_and_motion": "Se 48%, La 35%; stretches La–Se"}, {"frequency_cm-1": 127, "symmetry": "B", "area_percent_of_strongest": 2, "kinetic_energy_and_motion": "K 74%, Se 23%"}, {"frequency_cm-1": 131, "symmetry": "B", "area_percent_of_strongest": 12, "kinetic_energy_and_motion": "Se 92%; bends SiSe₄ groups"}, {"frequency_cm-1": 135, "symmetry": "A", "area_percent_of_strongest": 3, "kinetic_energy_and_motion": "Se 81%; bends SiSe₄ groups"}, {"frequency_cm-1": 140, "symmetry": "B", "area_percent_of_strongest": 6, "kinetic_energy_and_motion": "Se 74%, La 23%; bends SiSe₄ groups"}, {"frequency_cm-1": 149, "symmetry": "A", "area_percent_of_strongest": 12, "kinetic_energy_and_motion": "Se 78%, La 18%; bends SiSe₄ groups"}, {"frequency_cm-1": 153, "symmetry": "B", "area_percent_of_strongest": 4, "kinetic_energy_and_motion": "Se 94%; bends SiSe₄ groups"}, {"frequency_cm-1": 164, "symmetry": "A", "area_percent_of_strongest": 16, "kinetic_energy_and_motion": "Se 87%; bends SiSe₄ groups"}, {"frequency_cm-1": 168, "symmetry": "B", "area_percent_of_strongest": 1, "kinetic_energy_and_motion": "Se 80%; bends SiSe₄ groups"}, {"frequency_cm-1": 174, "symmetry": "A", "area_percent_of_strongest": 27, "kinetic_energy_and_motion": "Se 86%; bends SiSe₄ groups"}, {"frequency_cm-1": 183, "symmetry": "B", "area_percent_of_strongest": "<1", "kinetic_energy_and_motion": "Se 74%, La 24%; bends SiSe₄ groups"}, {"frequency_cm-1": 231, "symmetry": "A", "area_percent_of_strongest": 100, "kinetic_energy_and_motion": "Se 99%; stretches Si–Se symmetrically"}, {"frequency_cm-1": 232, "symmetry": "B", "area_percent_of_strongest": "<1", "kinetic_energy_and_motion": "Se 99%; stretches Si–Se symmetrically"}, {"frequency_cm-1": 408, "symmetry": "A", "area_percent_of_strongest": "<1", "kinetic_energy_and_motion": "Si 82%, Se 18%; stretches Si–Se antisymmetrically"}, {"frequency_cm-1": 409, "symmetry": "B", "area_percent_of_strongest": "<1", "kinetic_energy_and_motion": "Si 81%, Se 18%; stretches Si–Se antisymmetrically"}, {"frequency_cm-1": 420, "symmetry": "A", "area_percent_of_strongest": "<1", "kinetic_energy_and_motion": "Si 83%, Se 17%; stretches Si–Se antisymmetrically"}, {"frequency_cm-1": 428, "symmetry": "B", "area_percent_of_strongest": "<1", "kinetic_energy_and_motion": "Si 82%, Se 17%; stretches Si–Se antisymmetrically"}, {"frequency_cm-1": 454, "symmetry": "A", "area_percent_of_strongest": 7, "kinetic_energy_and_motion": "Si 85%; stretches Si–Se antisymmetrically"}, {"frequency_cm-1": 454, "symmetry": "B", "area_percent_of_strongest": "<1", "kinetic_energy_and_motion": "Si 85%; stretches Si–Se antisymmetrically"}], "optical_modes_by_where_symmetry_allows_them": {"Raman and infrared": "20A + 19B"}, "mean_electronic_permittivity": 5.05}, "structure": {"cell": {"a": 6.812, "b": 6.967, "c": 8.915, "beta": 107.93}, "sites": [["K", "2a", 0.2325, 0, 0.4342], ["La", "2a", 0.2688, 0.0103, 0.947], ["Si", "2a", 0.2877, 0.4829, 0.1892], ["Se", "2a", 0.0922, 0.4814, 0.3506], ["Se", "2a", 0.099, 0.449, 0.9305], ["Se", "2a", 0.4769, 0.7411, 0.7611], ["Se", "2a", 0.4883, 0.75, 0.2269]], "relaxed_in": "r²SCAN+rVV10", "starting_structure": "a calculated one from the Materials Project"}, "ground_state": {"method": "r²SCAN+rVV10", "program": "dft", "energy_above_hull_meV_per_atom": 0, "magnetic_order": "none"}, "notes_on_the_results": {"notes": ["In the vibration at 231 cm⁻¹, with the largest move of an atom taken as 0.1 Å, the first-order changes of length include +0.09 to +0.11 Å for Si–Se (2.24 to 2.28 Å long, and changing most at 2.28), −0.04 to +0.03 Å for La–Se (3.02 to 3.26 Å long, and changing most at 3.07) and −0.11 to +0.04 Å for K–Se (3.35 to 3.75 Å long, and changing most at 3.36).", "For the three strongest lines, the sites with at least 15% of the kinetic energy are: Se2 (26%), Se4 (25%), Se1 (24%) and Se3 (24%) in the A line at 231 cm⁻¹; Se4 (32%) and Se3 (30%) in the A line at 174 cm⁻¹; Se1 (25%), Se4 (25%) and Se3 (22%) in the A line at 164 cm⁻¹. An element's sites are numbered in the structure's order.", "With a least direct gap of only 2.67 eV in r²SCAN+rVV10, the Raman strengths are rough, and in our test a gap of 1.2 eV gave ZnO the wrong strongest line. They grow fast as a gap narrows, so any error in the gap shows in them, and a laser of 2.33 eV that is near the real gap, or above it, gives other strengths, by resonance.", "Polar modes are given at their transverse frequencies, with only the Raman area that is scattered within about 15 cm⁻¹ of those. Their longitudinal and oblique waves scatter at other frequencies, up to 473 cm⁻¹, and are left out of the lines, the total and the shares."]}, "run_times": {"this_property": ["r²SCAN+rVV10 finite-difference Γ-point phonons with their ground state (14 atoms, 40 k-points): 3.6 min on 16 vCPUs (AMD EPYC).", "r²SCAN DFPT permittivity and Born charges with their ground state (14 atoms, 40 k-points, further k-points of its own for the field's response): 36 s on 16 vCPUs (AMD EPYC).", "r²SCAN DFPT Raman tensors and χ⁽²⁾ with their ground state (14 atoms, 48 k-points, further k-points of its own for the field's response): 8.0 min on 16 vCPUs (AMD EPYC).", "Together these used 3.2 vCPU-hours."]}}